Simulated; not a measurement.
{"series": "Wet etching by HF, with 3 further water molecules: Si–SiH₃, with OH or F on the centre", "what_changes": "the number of F groups on the centre", "about": "These values are gathered from the members' own records, and the series may have further members that aren't given here. A pair of members is compared in the methods that have both. The methods disagree on it if two put it in opposite orders, each by more than any stated margin, and it's otherwise too close to tell if one is within that margin. Signs are counted likewise. A percentage is null where the mean size is within the margin. Agreement between methods doesn't show that they're right.", "quantities": [{"quantity": "the free-energy barrier at 25 °C, in kJ/mol, as the largest rise from the separate reactants, their complex or an intermediate", "methods_and_checks": ["Each cluster is a free molecule, whose name gives the bond that breaks after a dash, or as atoms 1 and 2 of its SMILES, and one step's rate isn't a film's etch rate. The functionals' values are def2-TZVPD single points by PySCF 2.15.1, in SMD water unless another continuum is named, on B3LYP-D4's structures, which a learned potential proposed, and with B3LYP-D4's vibrations. Any CCSD(T) is Psi4 1.11's DLPNO, with MP2's correction to the basis limit and ωB97M-V's solvation. The separate reactants are the cluster alone, and the etchant with its waters, each at 1 mol/L but for water, which is pure. Every method's barrier is along the path whose top is the lowest found by ωB97M-V, though it may start from a minimum beside that path, and every method's highest free energy is on that same path, which needn't be the lowest by the other methods. These calculations missed their check against measurements. ωB97M-V's barriers are 13 kJ/mol (17%) off on average for molecules in water, and order 49 of 53 clearly different pairs rightly, but its differences are about as far off as the measured ones are large. Against films' etch rates it's 27 kJ/mol (30%) off for Si, Ge and their compounds, and 44 (54%) too low for metals' oxides. It orders only 24 of 35 clear pairs of films rightly, and wrongly makes nitride faster than silica in dilute HF, and Ge slower than Si in H₂O₂."], "members": [{"member": "Si(OH)₃–SiH₃", "note": "Associative.", "ωB97M-V": 71.5, "PBE0-D3(BJ)": 73.0, "r²SCAN-D4": 67.6, "LC-ωPBE-D3(BJ)": 91.0, "CCSD(T)": 82.6, "ωB97M-V in C-PCM": 79.7}, {"member": "Si(OH)₂F–SiH₃", "note": "Associative.", "ωB97M-V": 81.6, "PBE0-D3(BJ)": 82.9, "r²SCAN-D4": 76.5, "LC-ωPBE-D3(BJ)": 101.8, "CCSD(T)": 92.7, "ωB97M-V in C-PCM": 91.3}, {"member": "Si(OH)F₂–SiH₃", "note": "Associative.", "ωB97M-V": 96.4, "PBE0-D3(BJ)": 97.8, "r²SCAN-D4": 87.9, "LC-ωPBE-D3(BJ)": 115.3, "CCSD(T)": 106.3, "ωB97M-V in C-PCM": 111.0}, {"member": "SiF₃–SiH₃", "note": "Associative. Its record lists a doubt.", "ωB97M-V": 102.9, "PBE0-D3(BJ)": 106.4, "r²SCAN-D4": 94.1, "LC-ωPBE-D3(BJ)": 121.4, "CCSD(T)": 111.9, "ωB97M-V in C-PCM": 114.2}], "agreement": {"margin": 4.0, "all methods": {"on_each_member's_sign": {"agree": 4, "disagree": 0}, "on_each_pair's_order": {"agree": 5, "disagree": 0, "too_close_to_tell": 1}}, "PBE0-D3(BJ) against ωB97M-V": {"on_each_member's_sign": {"agree": 4, "disagree": 0}, "on_each_pair's_order": {"agree": 6, "disagree": 0}, "mean_difference": 1.93, "mean_absolute_difference_as_percent_of_the_mean_size": 2.2, "mean_absolute_difference_in_changes_between_members_as_percent_of_their_mean_size": 6.1}, "r²SCAN-D4 against ωB97M-V": {"on_each_member's_sign": {"agree": 4, "disagree": 0}, "on_each_pair's_order": {"agree": 6, "disagree": 0}, "mean_difference": -6.58, "mean_absolute_difference_as_percent_of_the_mean_size": 7.5, "mean_absolute_difference_in_changes_between_members_as_percent_of_their_mean_size": 16.6}, "LC-ωPBE-D3(BJ) against ωB97M-V": {"on_each_member's_sign": {"agree": 4, "disagree": 0}, "on_each_pair's_order": {"agree": 6, "disagree": 0}, "mean_difference": 19.3, "mean_absolute_difference_as_percent_of_the_mean_size": 21.9, "mean_absolute_difference_in_changes_between_members_as_percent_of_their_mean_size": 5.2}, "CCSD(T) against ωB97M-V": {"on_each_member's_sign": {"agree": 4, "disagree": 0}, "on_each_pair's_order": {"agree": 6, "disagree": 0}, "mean_difference": 10.3, "mean_absolute_difference_as_percent_of_the_mean_size": 11.7, "mean_absolute_difference_in_changes_between_members_as_percent_of_their_mean_size": 6.9}, "ωB97M-V in C-PCM against ωB97M-V": {"on_each_member's_sign": {"agree": 4, "disagree": 0}, "on_each_pair's_order": {"agree": 5, "disagree": 0, "too_close_to_tell": 1}, "mean_difference": 10.9, "mean_absolute_difference_as_percent_of_the_mean_size": 12.4, "mean_absolute_difference_in_changes_between_members_as_percent_of_their_mean_size": 19.1}}}, {"quantity": "the path's highest free energy above the separate reactants at 25 °C, in kJ/mol", "methods_and_checks": ["Each cluster is a free molecule, whose name gives the bond that breaks after a dash, or as atoms 1 and 2 of its SMILES, and one step's rate isn't a film's etch rate. The functionals' values are def2-TZVPD single points by PySCF 2.15.1, in SMD water unless another continuum is named, on B3LYP-D4's structures, which a learned potential proposed, and with B3LYP-D4's vibrations. Any CCSD(T) is Psi4 1.11's DLPNO, with MP2's correction to the basis limit and ωB97M-V's solvation. The separate reactants are the cluster alone, and the etchant with its waters, each at 1 mol/L but for water, which is pure. Every method's barrier is along the path whose top is the lowest found by ωB97M-V, though it may start from a minimum beside that path, and every method's highest free energy is on that same path, which needn't be the lowest by the other methods. These calculations missed their check against measurements. ωB97M-V's barriers are 13 kJ/mol (17%) off on average for molecules in water, and order 49 of 53 clearly different pairs rightly, but its differences are about as far off as the measured ones are large. Against films' etch rates it's 27 kJ/mol (30%) off for Si, Ge and their compounds, and 44 (54%) too low for metals' oxides. It orders only 24 of 35 clear pairs of films rightly, and wrongly makes nitride faster than silica in dilute HF, and Ge slower than Si in H₂O₂."], "members": [{"member": "Si(OH)₃–SiH₃", "ωB97M-V": 71.5, "PBE0-D3(BJ)": 73.0, "r²SCAN-D4": 67.6, "LC-ωPBE-D3(BJ)": 91.0, "CCSD(T)": 82.6, "ωB97M-V in C-PCM": 79.7}, {"member": "Si(OH)₂F–SiH₃", "ωB97M-V": 81.6, "PBE0-D3(BJ)": 82.9, "r²SCAN-D4": 76.5, "LC-ωPBE-D3(BJ)": 101.8, "CCSD(T)": 92.7, "ωB97M-V in C-PCM": 91.3}, {"member": "Si(OH)F₂–SiH₃", "ωB97M-V": 96.4, "PBE0-D3(BJ)": 97.8, "r²SCAN-D4": 87.9, "LC-ωPBE-D3(BJ)": 115.3, "CCSD(T)": 106.3, "ωB97M-V in C-PCM": 111.0}, {"member": "SiF₃–SiH₃", "ωB97M-V": 102.9, "PBE0-D3(BJ)": 106.4, "r²SCAN-D4": 94.1, "LC-ωPBE-D3(BJ)": 121.4, "CCSD(T)": 111.9, "ωB97M-V in C-PCM": 114.2}], "agreement": {"margin": 4.0, "all methods": {"on_each_member's_sign": {"agree": 4, "disagree": 0}, "on_each_pair's_order": {"agree": 5, "disagree": 0, "too_close_to_tell": 1}}, "PBE0-D3(BJ) against ωB97M-V": {"on_each_member's_sign": {"agree": 4, "disagree": 0}, "on_each_pair's_order": {"agree": 6, "disagree": 0}, "mean_difference": 1.93, "mean_absolute_difference_as_percent_of_the_mean_size": 2.2, "mean_absolute_difference_in_changes_between_members_as_percent_of_their_mean_size": 6.1}, "r²SCAN-D4 against ωB97M-V": {"on_each_member's_sign": {"agree": 4, "disagree": 0}, "on_each_pair's_order": {"agree": 6, "disagree": 0}, "mean_difference": -6.58, "mean_absolute_difference_as_percent_of_the_mean_size": 7.5, "mean_absolute_difference_in_changes_between_members_as_percent_of_their_mean_size": 16.6}, "LC-ωPBE-D3(BJ) against ωB97M-V": {"on_each_member's_sign": {"agree": 4, "disagree": 0}, "on_each_pair's_order": {"agree": 6, "disagree": 0}, "mean_difference": 19.3, "mean_absolute_difference_as_percent_of_the_mean_size": 21.9, "mean_absolute_difference_in_changes_between_members_as_percent_of_their_mean_size": 5.2}, "CCSD(T) against ωB97M-V": {"on_each_member's_sign": {"agree": 4, "disagree": 0}, "on_each_pair's_order": {"agree": 6, "disagree": 0}, "mean_difference": 10.3, "mean_absolute_difference_as_percent_of_the_mean_size": 11.7, "mean_absolute_difference_in_changes_between_members_as_percent_of_their_mean_size": 6.9}, "ωB97M-V in C-PCM against ωB97M-V": {"on_each_member's_sign": {"agree": 4, "disagree": 0}, "on_each_pair's_order": {"agree": 5, "disagree": 0, "too_close_to_tell": 1}, "mean_difference": 10.9, "mean_absolute_difference_as_percent_of_the_mean_size": 12.4, "mean_absolute_difference_in_changes_between_members_as_percent_of_their_mean_size": 19.1}}}, {"quantity": "the free energy of the whole reaction with the neutral reagent, between separate molecules with no explicit water at 25 °C, in kJ/mol", "methods_and_checks": ["Each cluster is a free molecule, whose name gives the bond that breaks after a dash, or as atoms 1 and 2 of its SMILES, and one step's rate isn't a film's etch rate. The functionals' values are def2-TZVPD single points by PySCF 2.15.1, in SMD water unless another continuum is named, on B3LYP-D4's structures, which a learned potential proposed, and with B3LYP-D4's vibrations. Any CCSD(T) is Psi4 1.11's DLPNO, with MP2's correction to the basis limit and ωB97M-V's solvation. The separate reactants are the cluster alone, and the etchant with its waters, each at 1 mol/L but for water, which is pure.", "Against eight measured equilibria, ωB97M-V's net reactions are 28 kJ/mol (109%) too favourable for the four in which HF replaces a borate's OH, and 6 (47%) off on average for the rest.", "Against the NBS tables (Wagman et al., J. Phys. Chem. Ref. Data 11, Suppl. 2, 1982), ωB97M-V in SMD hydrates a lone HF 14 kJ/mol (43%) too weakly, and a water 4 kJ/mol (16%) too strongly, which by itself makes the side with HF too high."], "members": [{"member": "Si(OH)₃–SiH₃", "ωB97M-V": -163.8, "PBE0-D3(BJ)": -142.8, "r²SCAN-D4": -160.7, "LC-ωPBE-D3(BJ)": -148.9, "CCSD(T)": -160.9, "ωB97M-V in C-PCM": -165.5}, {"member": "Si(OH)₂F–SiH₃", "ωB97M-V": -156.8, "PBE0-D3(BJ)": -136.9, "r²SCAN-D4": -155.6, "LC-ωPBE-D3(BJ)": -141.6, "CCSD(T)": -155.2, "ωB97M-V in C-PCM": -158.4}, {"member": "Si(OH)F₂–SiH₃", "ωB97M-V": -144.2, "PBE0-D3(BJ)": -125.5, "r²SCAN-D4": -144.9, "LC-ωPBE-D3(BJ)": -128.7, "CCSD(T)": -144.6, "ωB97M-V in C-PCM": -145.9}, {"member": "SiF₃–SiH₃", "ωB97M-V": -131.4, "PBE0-D3(BJ)": -113.3, "r²SCAN-D4": -132.9, "LC-ωPBE-D3(BJ)": -116.1, "CCSD(T)": -133.4, "ωB97M-V in C-PCM": -133.7}], "agreement": {"margin": 4.0, "all methods": {"on_each_member's_sign": {"agree": 4, "disagree": 0}, "on_each_pair's_order": {"agree": 6, "disagree": 0}}, "PBE0-D3(BJ) against ωB97M-V": {"on_each_member's_sign": {"agree": 4, "disagree": 0}, "on_each_pair's_order": {"agree": 6, "disagree": 0}, "mean_difference": 19.4, "mean_absolute_difference_as_percent_of_the_mean_size": 13.0, "mean_absolute_difference_in_changes_between_members_as_percent_of_their_mean_size": 9.0}, "r²SCAN-D4 against ωB97M-V": {"on_each_member's_sign": {"agree": 4, "disagree": 0}, "on_each_pair's_order": {"agree": 6, "disagree": 0}, "mean_difference": 0.525, "mean_absolute_difference_as_percent_of_the_mean_size": 1.1, "mean_absolute_difference_in_changes_between_members_as_percent_of_their_mean_size": 14.3}, "LC-ωPBE-D3(BJ) against ωB97M-V": {"on_each_member's_sign": {"agree": 4, "disagree": 0}, "on_each_pair's_order": {"agree": 6, "disagree": 0}, "mean_difference": 15.2, "mean_absolute_difference_as_percent_of_the_mean_size": 10.2, "mean_absolute_difference_in_changes_between_members_as_percent_of_their_mean_size": 1.7}, "CCSD(T) against ωB97M-V": {"on_each_member's_sign": {"agree": 4, "disagree": 0}, "on_each_pair's_order": {"agree": 6, "disagree": 0}, "mean_difference": 0.525, "mean_absolute_difference_as_percent_of_the_mean_size": 1.2, "mean_absolute_difference_in_changes_between_members_as_percent_of_their_mean_size": 15.2}, "ωB97M-V in C-PCM against ωB97M-V": {"on_each_member's_sign": {"agree": 4, "disagree": 0}, "on_each_pair's_order": {"agree": 6, "disagree": 0}, "mean_difference": -1.82, "mean_absolute_difference_as_percent_of_the_mean_size": 1.2, "mean_absolute_difference_in_changes_between_members_as_percent_of_their_mean_size": 1.9}}}]}